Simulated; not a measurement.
{"formula": "PbPtCrO6", "space_group": "P-31c", "property": "magnetic ground state among collinear orders", "method": {"name": "r²SCAN", "program": "dft", "known_error": "On insulators without a U in our tests, it told rightly whether a magnet has a net moment or is an antiferromagnet in 124 of 135, missed measured ordered moments by 0.4 μB on average, and gave an order to 9 of 22 that really have none. Its competing phases and elements may have used any of our builds. Put on one zero, their energies agreed within 0.13 meV per atom in nine of ten, but about one magnetic run in fifty ended in another state."}, "notes": ["The moments are spins alone, and a site's is that within a sphere whose radius is about 0.4 of its atom's shortest bond.", "The values with spin–orbit coupling rest on a further run, with no atom moved and the spins started along c. All the others leave it out."], "caution": "Some of these results are doubtful; see the notes after them.", "values": {"magnetic_order": "antiferromagnetic", "kind_of_order_is_decided_in_this_method": false, "net_moment_μB_per_formula_unit": 0.0, "site_moments_μB": {"Cr": [1.68, -1.68], "O": [0.03, -0.03]}, "with_spin_orbit": {"sizes_of_spin_moments_μB": {"Cr": 1.69}}, "without_it_on_the_same_k_points": {"sizes_of_spin_moments_μB": {"Cr": 1.68}}, "list_of_orders": [{"order": "spins opposed in 2/3 of the Cr–Cr pairs at 5.09 Å and 1/3 at 5.48 Å", "energy_meV_per_magnetic_atom": -22}, {"order": "the ground state's order (spins opposed in 2/3 of the Cr–Cr pairs at 5.09 Å and 2/3 at 5.48 Å)", "energy_meV_per_magnetic_atom": -22}, {"order": "parallel spins", "energy_meV_per_magnetic_atom": 0}, {"order": "spins opposed in none of the Cr–Cr pairs at 5.09 Å and half at 5.48 Å", "energy_meV_per_magnetic_atom": 0.7}]}, "structure": {"cell": {"a": 5.099, "c": 9.249}, "sites": [["Pb", "2b", 0, 0, 0], ["Pt", "2c", "1/3", "2/3", 0.25], ["Cr", "2d", "2/3", "1/3", 0.25], ["O", "12i", 0.0127, 0.3676, 0.6354]], "relaxed_in": "r²SCAN", "starting_structure": "a calculated one from the Alexandria database"}, "ground_state": {"method": "r²SCAN", "program": "dft", "energy_above_hull_meV_per_atom": 167}, "notes_on_the_results": {"notes": ["By their coarse meshes of k-points, the list's energies can be several meV off.", "The magnetic order is undecided, since the states that were compared may fill their orbitals differently. The values are for the one that ends lowest. Spins are opposed in 2/3 of the Cr–Cr pairs at 5.10 Å and in 2/3 at 5.48 Å. The spins form alternating (110) layers, 2.5 Å apart.", "This is the lowest state found from 15 collinear starts. The list's distances and energies, per Cr, are from rougher runs with fewer k-points, on the structure relaxed from parallel spins. With the two compared states relaxed and with the full k-points, this state lies 25 meV per Cr below parallel spins. The order that is lowest in the list ends 1.4 meV per Cr above this one. The list leaves out further states, from +1.7 up.", "This order drops a symmetry axis through the Cr ions, whose partly filled d level can then take a filling of its orbitals that parallel spins may have missed. So its difference from parallel spins may not be a coupling of the spins, and the order is in doubt.", "In its magnetic order, a distortion strains the crystal by up to 0.3% and shifts atoms by up to 0.01 Å, which is averaged out in the structure that is given. Before that averaging, Cr has 6 O (2 at 1.89, 2 at 1.91 and 2 at 1.92 Å).", "The ground state's band edges weren't searched for again with spin–orbit coupling, so its gap with that may be too wide.", "Without a U, the gap in r²SCAN of a compound with moments on an open d shell can be several times too narrow."]}}